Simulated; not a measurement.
{"formula": "GaVS2", "space_group": "P-6m2", "property": "band gap", "method": {"name": "HSE06, without phonons or spin–orbit coupling", "program": "dft", "known_error": "In our tests HSE06 closed several narrow gaps, of up to 0.3 eV, and an optical one of 0.75 eV. A zero can also be false where the real crystal has a lower symmetry."}, "notes": ["The calculation keeps the crystal's symmetry, so it could miss a gap that needs orbitals or charges to order, or atoms to pair."], "structure": {"cell": {"a": 3.141, "c": 8.096}, "sites": [["Ga", "1a", 0, 0, 0], ["V", "1d", "1/3", "2/3", 0.5], ["S", "2g", 0, 0, 0.32]], "relaxed_in": "r²SCAN", "starting_structure": "a guess, made by putting other elements into a structure that a learned potential had relaxed, and scaling its cell"}, "values": {"band_gap_eV": 0.0}, "ground_state": {"method": "r²SCAN", "program": "dft", "energy_above_hull_meV_per_atom": 264, "band_gap_eV": 0.0, "magnetic_order": "none"}, "run_times": {"this_property": ["HSE06 single point with band energies (4 atoms, 324 k-points, bands at 4 k-points): 17 s on 16 vCPUs (AMD EPYC).", "HSE06 single point (4 atoms, 324 k-points): 12 s on 16 vCPUs (AMD EPYC).", "Together these used 7.7 vCPU-minutes."]}}